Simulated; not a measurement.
{"formula": "BeGaAlSe4", "space_group": "I-4", "property": "Bader charges", "method": {"name": "r²SCAN, with Bader's analysis of the density", "program": "our DFT code", "known_error": "In our tests on over 100 crystals, our DFT code's and VASP's mean charges of an element differed by 0.01 e in the median, and by about 0.3 e at most, in perchlorates, where our DFT code's match a calculation with all the electrons."}, "notes": ["A Bader charge is not an oxidation state: in a salt it's usually smaller, and in an alloy it also counts how the atoms share the space.", "Our own script averages the atoms' charges, and gives any maximum of the density on a bond between two like atoms of a non-metal or metalloid to those atoms.", "The remaining notes are on the crystal's structure and ground state.", "The gap in r²SCAN is typically 20 to 30% too narrow, by our tests."], "values": {"mean_charges_e": {"Be": 1.63, "Ga": 1.08, "Al": 2.22, "Se": -1.23}, "mean_basin_volumes_Å3": {"Be": 2.5, "Ga": 14.3, "Al": 6.3, "Se": 33.5}}, "structure": {"cell": {"a": 5.38, "c": 10.846}, "sites": [["Be", "2a", 0, 0, 0], ["Ga", "2c", 0, 0.5, 0.25], ["Al", "2b", 0, 0, 0.5], ["Se", "8g", 0.2264, 0.2507, 0.8753]], "relaxed_in": "r²SCAN", "starting_structure": "a calculated one, made by putting other elements into a structure from the Materials Project or the Crystallography Open Database and relaxing it with the learned potential PET-OMat"}, "ground_state": {"method": "r²SCAN", "program": "our DFT code", "energy_above_hull_meV_per_atom": 3, "magnetic_order": "none"}, "run_times": {"this_property": ["Our DFT code, r²SCAN single point with Bader charges (7 atoms, 245 k-points): 22 s on 4 vCPUs (Intel Xeon)."]}}